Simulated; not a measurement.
{"formula": "Fe5Al", "space_group": "P4/mmm", "property": "magnetic moments under pressure", "method": {"name": "r²SCAN, from cells of slightly less and more volume with the shape and atoms relaxed, at 0 K", "program": "dft", "known_error": "In our tests of r²SCAN on three strongly magnetic metals, the net moment's fall with pressure was within 12% of the measured one in two of them, but three times too small in YFe₂, and in 29 crystals whose d ln m/d ln V was 1 or more, another meta-GGA found no magnetic order in half, and typically differed by a factor of two in the rest."}, "notes": ["The remaining notes are on the crystal's structure and ground state.", "r²SCAN puts the magnetic metals Cr, Fe and Co too low in energy beside many of their compounds, so one that has been made can seem unstable, most of all where that element is among its competing phases.", "r²SCAN can give a metal moments that are too large, or that the real one lacks, and can choose the wrong order."], "values": {"log_moment_slope_with_log_volume": 0.66, "hydrostatic_bulk_modulus_GPa": 157}, "structure": {"cell": {"a": 2.972, "c": 8.164}, "sites": [["Fe", "1a", 0, 0, 0], ["Fe", "2g", 0, 0, 0.3263], ["Fe", "2h", 0.5, 0.5, 0.1687], ["Al", "1d", 0.5, 0.5, 0.5]], "relaxed_in": "r²SCAN", "starting_structure": "a calculated one from the Alexandria database"}, "ground_state": {"method": "r²SCAN", "program": "dft", "energy_above_hull_meV_per_atom": 48, "magnetic_order": "ferromagnetic"}, "notes_on_the_results": {"notes": ["With 2% less and more volume (steps of 0.02 in ln V), and the shape and atoms relaxed, in the same magnetic order, the pressure changes by +3.32 and −2.95 GPa, which is a bulk modulus of 157 GPa. Each 1% of volume changes a by 0.35% and c by 0.29%.", "The integral of the spin density's size, which is 2.40 μB per atom, changes by −1.28% when squeezed and by +1.34% when stretched, so d ln m/d ln V is 0.66. The net moment changes by −0.136 and +0.154 μB per formula unit.", "The remaining notes are on the crystal's structure and ground state.", "The crystal lies 48 meV per atom above another structure of this formula, one built by analogy with a form of Fe₄GaAl, in space group C2/m."]}, "run_times": {"this_property": ["r²SCAN relaxation in a fixed cell, 7 runs (6 atoms, 1,152 k-points, spin-polarised, 3 steps): 11 to 25 s each on 16 vCPUs (Intel Xeon), summing to 2.1 min."]}}